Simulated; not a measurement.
{"formula": "Y3As2S", "space_group": "Immm", "property": "electron–phonon coupling and superconductivity", "method": {"name": "Harmonic phonons and their coupling to the electrons by linear response in r²SCAN, without spin–orbit coupling, and then the isotropic Eliashberg equations, with an assumed μ* of 0.13, the conventional value (arXiv:cond-mat/9604124), which we take at the phonons' root mean square energy", "program": "dft", "known_error": "In our tests on 39 superconductors it gave 0.3 to 5.5 times the measured transition temperature, and typically 1.3 times, on 20 its λ was typically 1.5 times the value inferred from experiment, and a few metals that hardly superconduct, or don't, got transitions of up to 12 K."}, "notes": ["The mesh of phonons stands for a supercell 12 Å wide. The electrons' smearing of 0.4 eV, with which the phonons were calculated, can hide a weak charge-density wave. For the sums over the Fermi surface, the phonons and their coupling were interpolated onto a much denser mesh.", "A transition temperature of zero means that none was found down to 0.1 K."], "caution": "Some of these results are doubtful; see the notes after them.", "values": {"electron_phonon_coupling_lambda": 0.23, "lambda_by_the_element_that_moves": {"Y": 0.12, "As": 0.07, "S": 0.04}, "three_lowest_branches_share_of_lambda_percent": 11, "most_strongly_coupled_share_of_the_zone_that_gives_half_of_lambda_percent": 41, "superconducting_temperature_K": 0.0, "superconducting_temperature_at_other_mu_star_K": {"0.10": 0, "0.16": 0}, "superconducting_temperature_anisotropic_K": 0.0, "sommerfeld_coefficient_with_phonon_enhancement_mJ_per_K2_per_mol_of_formula_units": 4.2, "states_of_both_spins_at_fermi_level_per_eV_per_atom": 0.24, "plasma_energy_eV": 4.3, "root_mean_square_fermi_speed_1e6_m_per_s": 0.83, "coupling_weighted_logarithmic_mean_phonon_energy_meV": 20, "coupling_weighted_root_mean_square_phonon_energy_meV": 22, "lambda_times_mean_square_phonon_energy_meV2": 110, "phonon_energy_below_which_half_of_lambda_lies_meV": 21, "highest_phonon_energy_meV": 31}, "structure": {"cell": {"a": 4.057, "b": 5.728, "c": 12.144}, "sites": [["Y", "2a", 0, 0, 0], ["Y", "4i", 0, 0, 0.3329], ["As", "4j", 0.5, 0, 0.1665], ["S", "2d", 0.5, 0, 0.5]], "relaxed_in": "r²SCAN", "starting_structure": "a calculated one from the Alexandria database"}, "ground_state": {"method": "r²SCAN", "program": "dft", "energy_above_hull_meV_per_atom": 0, "magnetic_order": "none"}, "notes_on_the_results": {"notes": ["With an eighth of the points on the mesh for the Fermi surface, λ comes out within 1%. The full mesh's density of states is within 3% of the converged one. The phonons' own mesh wasn't refined. The phonons were calculated directly at none of the wavevectors that would double the primitive cell, so an instability there could be missed."]}, "run_times": {"this_property": ["r²SCAN single point, 2 runs (6 atoms): 8 s (64 k-points) and 13 s (576 k-points) on 4 vCPUs (Intel Xeon).", "r²SCAN relaxation (6 atoms, 243 k-points, 3 steps): 19 s on 4 vCPUs (Intel Xeon).", "r²SCAN DFPT electron–phonon coupling with its ground state, Boltzmann resistivity and Eliashberg equations (6 atoms, 243 k-points, 9-point q-mesh, 4,608-point fine k- and q-mesh): 17 min on 60 vCPUs (Intel Xeon).", "Together these used 17 vCPU-hours."]}}